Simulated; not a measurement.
{"formula": "Ba5Ga5Ge", "space_group": "P-6m2", "property": "relaxed structure and formation energy", "method": {"name": "r²SCAN", "program": "dft", "known_error": "On alloys and other crystals with few anions or none in our tests, it missed measured formation enthalpies by 0.05 eV per atom and volumes by 1.5% on average. Its competing phases and elements may have used any of our builds. Put on one zero, their energies agreed within 0.13 meV per atom in nine of ten, but about one magnetic run in fifty ended in another state."}, "notes": ["A learned potential took the relaxation's first steps, and DFT finished it. No distortion of lower symmetry was looked for, except any that an order of spins or orbitals brings, so the crystal may be unstable against one.", "The hull is built from a list of measured and predicted phases of these elements, in the same method. Most of those were relaxed by a learned potential and then loosely by DFT, which in a few left the potential's cell as it was.", "The states at the Fermi level are averaged over about 0.1 eV.", "A label such as Ba1 counts that element's sites, in the structure's order.", "The formation energy is relative to bcc Ba, α-Ga and diamond Ge.", "Our list of phases has no other structure of this formula, so none was compared."], "structure": {"cell": {"a": 5.998, "c": 10.683}, "sites": [["Ba", "1a", 0, 0, 0], ["Ba", "2h", "1/3", "2/3", 0.3253], ["Ba", "2i", "2/3", "1/3", 0.2029], ["Ga", "2g", 0, 0, 0.3326], ["Ga", "3k", 0.8138, 0.1862, 0.5], ["Ge", "1c", "1/3", "2/3", 0]], "relaxed_in": "r²SCAN", "before_relaxation": {"source": "a calculated one from the Alexandria database", "space_group": "P-6m2", "cell": {"a": 6.006, "c": 10.872}, "sites": [["Ba", "1a", 0, 0, 0], ["Ba", "2h", "1/3", "2/3", 0.3255], ["Ba", "2i", "2/3", "1/3", 0.2002], ["Ga", "2g", 0, 0, 0.323], ["Ga", "3k", 0.8195, 0.1805, 0.5], ["Ge", "1c", "1/3", "2/3", 0]]}}, "values": {"formation_energy_eV_per_atom": -0.554, "energy_above_hull_meV_per_atom": 25, "cohesive_energy_eV_per_atom": 3.12, "band_gap_eV": 0.0, "states_at_fermi_level_per_eV_per_atom": 0.44, "unenhanced_sommerfeld_coefficient_mJ_per_K2_per_mol_of_atoms": 1.04, "density_g_per_cm3": 5.53, "volume_Å3_per_atom": 30.25, "magnetic_order": "none", "dimensions_of_bonding": 3, "is_polar": false, "nearest_neighbours_Å": {"Ga–Ga": 2.63, "Ba–Ga": 3.46, "Ba–Ge": 3.46}, "neighbours": {"Ba1": "3 Ge at 3.46 Å, 2 Ga at 3.55 Å and 6 Ba at 4.09 Å", "Ba2": "9 Ga (3 at 3.46 and 6 at 3.54 Å), 1 Ge at 3.48 Å and 4 Ba (3 at 3.70 and 1 at 3.73 Å)", "Ba3": "6 Ga (3 at 3.52 and 3 at 3.73 Å), 7 Ba (3 at 3.70, 3 at 4.09 and 1 at 4.34 Å) and 3 Ge at 4.09 Å", "Ga1": "3 Ga at 2.63 Å and 7 Ba (3 at 3.46, 1 at 3.55 and 3 at 3.73 Å) [1 more Ga at 3.58 Å]", "Ga2": "4 Ga (2 at 2.63 and 2 at 2.65 Å) and 6 Ba (2 at 3.52 and 4 at 3.54 Å) [2 more Ga at 3.35 Å]", "Ge": "11 Ba (3 at 3.46, 2 at 3.48 and 6 at 4.09 Å)"}, "lowest_mixture_of_other_formulas": [{"formula": "BaGa2", "space_group": "P6/mmm", "share_of_atoms": 0.477, "formation_energy_eV_per_atom": -0.577, "structure_is_from": "the Materials Project"}, {"formula": "Ba2Ge", "space_group": "Pnma", "share_of_atoms": 0.273, "formation_energy_eV_per_atom": -0.64, "structure_is_from": "the Materials Project"}, {"formula": "Ba5Ga6", "space_group": "P6_3/mcm", "share_of_atoms": 0.25, "formation_energy_eV_per_atom": -0.515, "structure_is_from": "the Materials Project"}], "energy_above_that_mixture_meV_per_atom": 25}, "notes_on_the_results": {"notes": ["The relaxed crystal is itself among the listed phases, one built by analogy with a form of Ba₅Ga₅Sn.", "No lower state came from starting with parallel or opposed spins."]}, "run_times": {"relaxation_and_ground_state": ["The learned potential PET-MAD, first guess at the structure, which DFT may not use (11 atoms): 12 s on 4 vCPUs (AMD EPYC).", "r²SCAN single point, 6 runs (11 atoms): from 14 s (144 k-points, light settings) to 24 s (405 k-points) on 4 vCPUs (AMD EPYC), summing to 2.1 min.", "r²SCAN single point, 4 runs (spin-polarised, light settings): from 17 s (11 atoms, 144 k-points) to 20 s (22 atoms, 72 k-points) on 16 vCPUs (AMD EPYC), summing to 73 s.", "r²SCAN relaxation (11 atoms, 196 k-points, 7 steps): 16 s on 16 vCPUs (AMD EPYC).", "r²SCAN single point with band energies (11 atoms, 196 k-points, bands at 84 k-points): 15 s on 16 vCPUs (AMD EPYC).", "Together these used 37 vCPU-minutes."]}}